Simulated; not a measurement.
{"formula": "K2SiO2(NH2)2", "space_group": "P2_1/c", "property": "elastic stiffness", "method": {"name": "r²SCAN, from the stresses under strains of about 1% with the atoms relaxed, at 0 K", "program": "dft", "known_error": "In our tests of r²SCAN on semiconductors and insulators without moments, the bulk modulus was typically 6% from the measured one (167 crystals), and the shear modulus 4%, mostly too high (57)."}, "notes": ["The constants are the independent ones, in Voigt's notation, with x along a and y in the plane of a and b.", "The first three moduli are a polycrystal's, as Hill's means of Reuss's and Voigt's bounds, and they give the sound speeds and the Debye temperature. The hydrostatic bulk modulus is a single crystal's, in the limit of zero pressure. The minimum conductivity is Cahill's estimate of what vibrations alone would carry in the same solid fully disordered, at high temperature, and isn't the crystal's.", "An elastically stable crystal can still have unstable vibrations.", "The remaining notes are on the crystal's structure and ground state.", "The gap in r²SCAN is typically 20 to 30% too narrow, by our tests."], "structure": {"cell": {"a": 6.621, "b": 9.942, "c": 7.582, "beta": 90.99}, "sites": [["K", "4e", 0.1523, 0.0647, 0.3403], ["K", "4e", 0.163, 0.6941, 0.5241], ["Si", "4e", 0.2885, 0.0768, 0.7543], ["O", "4e", 0.1016, 0.1661, 0.6816], ["O", "4e", 0.2803, 0.5792, 0.2001], ["N", "4e", 0.2857, 0.0951, 0.9863], ["N", "4e", 0.4734, 0.6384, 0.813], ["H", "4e", 0.246, 0.1878, 0.0327], ["H", "4e", 0.4124, 0.0687, 0.0552], ["H", "4e", 0.4449, 0.6219, 0.9432], ["H", "4e", 0.4483, 0.7378, 0.7872]], "relaxed_in": "r²SCAN", "starting_structure": "a calculated one from the Materials Project"}, "values": {"bulk_modulus_GPa": 30.6, "shear_modulus_GPa": 19.1, "young_modulus_GPa": 47.3, "poisson_ratio": 0.24, "elastically_stable": true, "elastic_constants_GPa": {"C11": 39.6, "C12": 19.8, "C13": 17.3, "C22": 57.9, "C23": 23.1, "C33": 66.0, "C44": 23.0, "C55": 19.2, "C66": 20.7, "C15": -0.7, "C25": 0.6, "C35": -1.7, "C46": -0.6}, "density_g_per_cm3": 2.27, "hydrostatic_bulk_modulus_GPa": 29.7, "bulk_modulus_bounds_GPa": [29.7, 31.5], "shear_modulus_bounds_GPa": [18.6, 19.5], "universal_anisotropy_index": 0.28, "bulk_over_shear_modulus": 1.61, "young_moduli_along_x_y_z_GPa": [31.3, 44.3, 53.9], "linear_compressibilities_along_x_y_z_per_TPa": [17.9, 8.09, 7.66], "longitudinal_sound_speed_km_per_s": 4.97, "transverse_sound_speed_km_per_s": 2.9, "mean_sound_speed_km_per_s": 3.22, "debye_temperature_K": 426, "minimum_lattice_thermal_conductivity_W_per_m_K": 1.2}, "ground_state": {"method": "r²SCAN", "program": "dft", "energy_above_hull_meV_per_atom": 0, "magnetic_order": "none"}, "run_times": {"this_property": ["r²SCAN relaxation in a fixed cell for the elastic constants, 9 runs (44 atoms, 36 k-points): from 17 s (5 steps) to 32 s (8 steps) on 16 vCPUs (AMD EPYC), summing to 3.9 min."]}}